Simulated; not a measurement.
{"series": "Reduction of V(V) with n × fluoride, at a net charge of +1, to V(IV), with a proton for each electron", "what_changes": "the number of ligands, n", "about": "These values are gathered from the members' own records, and the series may have further members that aren't given here. A pair of members is compared in the methods that have both. The methods disagree on it if two put it in opposite orders, each by more than any stated margin, and it's otherwise too close to tell if one is within that margin. Signs are counted likewise. A percentage is null where the mean size is within the margin. Agreement between methods doesn't show that they're right.", "quantities": [{"quantity": "standard potential against the hydrogen electrode, in V, with 12 outer waters", "methods_and_checks": ["Single points in def2-TZVPD and SMD water, with any CCSD(T) in a local approximation (DLPNO) and near its basis limit, on B3LYP-D4's structures and vibrations of the lowest forms that a learned potential proposed, at 25 °C. Any CCSD(T) has ωB97M-V's outer waters. All methods share their arrangements, which scatter by about 6 kJ/mol a solute, so small differences between members may be chance. Against 76 potentials that were measured, or follow from measured constants, ωB97M-V's values with 12 outer waters were 0.20 V off on average (34% of their mean size), with a mean error of +0.12. The other methods' average misses were: PBE0-D3(BJ) 0.19, r²SCAN-D4 0.31, CCSD(T) 0.08 (on 12). Between like-charged cases that differ only in the ion or the ligand, the 104 changes were off by 35% of their measured mean size, and 96% of the 83 of 0.2 V or more had the right sign. Within one oxidation state, the 46 changes were off by 14% of their measured mean size, and 100% of the 35 of 0.2 V or more had the right sign. The check of ωB97M-V, whose marks were 0.3 V, 50% and 85%, was passed."], "members": [{"member": "n = 1", "note": "[VOF(OH)(H₂O)₃]⁺ + H⁺ + e⁻ ⇌ [VOF(H₂O)₄]⁺.", "ωB97M-V": 1.49, "PBE0-D3(BJ)": 1.29, "r²SCAN-D4": 0.67}, {"member": "n = 2", "note": "[VOF₂(H₂O)₃]⁺ + H⁺ + e⁻ ⇌ [VF₂(OH)(H₂O)₃]⁺.", "ωB97M-V": 1.09, "PBE0-D3(BJ)": 0.91, "r²SCAN-D4": 0.37}], "agreement": {"margin": 0.05, "all methods": {"on_each_member's_sign": {"agree": 2, "disagree": 0}, "on_each_pair's_order": {"agree": 1, "disagree": 0}}, "PBE0-D3(BJ) against ωB97M-V": {"on_each_member's_sign": {"agree": 2, "disagree": 0}, "on_each_pair's_order": {"agree": 1, "disagree": 0}, "mean_difference": -0.19, "mean_absolute_difference_as_percent_of_the_mean_size": 14.7, "mean_absolute_difference_in_changes_between_members_as_percent_of_their_mean_size": 5.0}, "r²SCAN-D4 against ωB97M-V": {"on_each_member's_sign": {"agree": 2, "disagree": 0}, "on_each_pair's_order": {"agree": 1, "disagree": 0}, "mean_difference": -0.77, "mean_absolute_difference_as_percent_of_the_mean_size": 59.7, "mean_absolute_difference_in_changes_between_members_as_percent_of_their_mean_size": 25.0}}}, {"quantity": "standard potential against the hydrogen electrode, in V, with no outer waters", "methods_and_checks": ["Single points in def2-TZVPD and SMD water, with any CCSD(T) in a local approximation (DLPNO) and near its basis limit, on B3LYP-D4's structures and vibrations of the lowest forms that a learned potential proposed, at 25 °C. Each species' form was chosen by ωB97M-V, allowing for outer waters, and so needn't be its lowest without them, or in another method. Against 76 potentials that were measured, or follow from measured constants, ωB97M-V's values with no outer waters were 0.47 V off on average (83% of their mean size), with a mean error of +0.43. The other methods' average misses were: PBE0-D3(BJ) 0.36, r²SCAN-D4 0.27, LC-ωPBE-D3(BJ) 0.44, CCSD(T) 0.29 (on 12). Between like-charged cases that differ only in the ion or the ligand, the 104 changes were off by 29% of their measured mean size, and 99% of the 83 of 0.2 V or more had the right sign. Within one oxidation state, the 46 changes were off by 18% of their measured mean size, and 100% of the 35 of 0.2 V or more had the right sign. The check of ωB97M-V, whose marks were 0.3 V, 50% and 85%, was missed."], "members": [{"member": "n = 1", "note": "[VOF(OH)(H₂O)₃]⁺ + H⁺ + e⁻ ⇌ [VOF(H₂O)₄]⁺.", "ωB97M-V": 1.47, "PBE0-D3(BJ)": 1.3, "r²SCAN-D4": 0.68, "LC-ωPBE-D3(BJ)": 1.47}, {"member": "n = 2", "note": "[VOF₂(H₂O)₃]⁺ + H⁺ + e⁻ ⇌ [VF₂(OH)(H₂O)₃]⁺.", "ωB97M-V": 1.17, "PBE0-D3(BJ)": 1.08, "r²SCAN-D4": 0.54, "LC-ωPBE-D3(BJ)": 1.11}, {"member": "n = 3", "note": "[VOF₂(HF)(H₂O)₂]⁺ + H⁺ + e⁻ ⇌ [VF₃(H₂O)₃]⁺.", "ωB97M-V": 1.62, "PBE0-D3(BJ)": 1.53, "r²SCAN-D4": 1.04, "LC-ωPBE-D3(BJ)": 1.59}], "agreement": {"margin": 0.05, "all methods": {"on_each_member's_sign": {"agree": 3, "disagree": 0}, "on_each_pair's_order": {"agree": 3, "disagree": 0}}, "PBE0-D3(BJ) against ωB97M-V": {"on_each_member's_sign": {"agree": 3, "disagree": 0}, "on_each_pair's_order": {"agree": 3, "disagree": 0}, "mean_difference": -0.117, "mean_absolute_difference_as_percent_of_the_mean_size": 8.2, "mean_absolute_difference_in_changes_between_members_as_percent_of_their_mean_size": 17.8}, "r²SCAN-D4 against ωB97M-V": {"on_each_member's_sign": {"agree": 3, "disagree": 0}, "on_each_pair's_order": {"agree": 3, "disagree": 0}, "mean_difference": -0.667, "mean_absolute_difference_as_percent_of_the_mean_size": 46.9, "mean_absolute_difference_in_changes_between_members_as_percent_of_their_mean_size": 46.7}, "LC-ωPBE-D3(BJ) against ωB97M-V": {"on_each_member's_sign": {"agree": 3, "disagree": 0}, "on_each_pair's_order": {"agree": 3, "disagree": 0}, "mean_difference": -0.03, "mean_absolute_difference_as_percent_of_the_mean_size": 2.1, "mean_absolute_difference_in_changes_between_members_as_percent_of_their_mean_size": 13.3}}}]}